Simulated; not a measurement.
{"material": "bilayer AgC₂N₂H₂S₂Cl", "family": "bilayers of layered halides, oxides and other crystals", "design": {"layer": "AgC2N2H2S2Cl"}, "joint": "bilayer AgC₂N₂H₂S₂Cl", "method": "Two layers in vacuum, at 0 K, with their atoms and lattice relaxed in r²SCAN+rVV10 (PAW, 500 eV, and 700 eV for the lattice). They are also pressed up to 1.2 Å closer and relaxed again, and the lower minimum is kept. Stiffnesses are those between the layers' centres of mass, with each plane of atoms free to move as a whole, and that for shear is the mean of two directions. The parted layers keep the joint's lattice. Where a crystal has two unlike gaps that alternate, only one is calculated. Band gaps are found on a k-mesh, where any spin–orbit shift is r²SCAN's, and any shift to HSE06 is interpolated from a mesh that may be coarser. Energies and forces have no spin–orbit coupling or dipole correction. No other stacking, magnetic order or charge-density wave is sought.", "check_against_measurements": {"summary": "The gap was compared with those of 43 bulk crystals (Crystallography Open Database), 36 of them with halogens outermost. On the 40 that gave a value it was 0.02 Å too wide on average, and 0.11 Å off in a change between two of them, against 1.0 Å for predicting none. Only three had gaps under 2 Å, which came out about 0.16 Å too narrow, and without them the error is 0.09 Å against 0.46. All but one had at most 8 atoms in a layer's cell, as only half of the list does. The comparison leaves out hydroxides, which are unchecked, and five layers with pnictogens outermost that had been compared earlier, one of which was 1.1 Å wider than its bulk crystal. The stiffnesses were compared with 13 crystals' each, nearly all from a bulk crystal's elastic constants or vibrations, which needn't be a bilayer's. A change in the shear stiffness was off by a factor of 2.3, against 2.7 for predicting none, and one in the normal stiffness by a factor of 2.6, which is no better than predicting none. Without that same pnictogen the factors are 1.5 and 1.9. The work of separation is unchecked.", "properties": {"gap between the layers": {"bar": "met", "least_change_taken_as_resolved": "0.35 Å"}}, "failed": {"normal stiffness": "an error in a change of 0.96 in the logarithm, against a bar of 0.25 and 0.88 for predicting no change"}}, "start": "The layers began as they lie in a measured crystal, of space group 19 (the Crystallography Open Database's entry 2221618; Wang et al., Acta Crystallographica E, 2009). Their gap began at 1.20 Å. Once relaxed, they were pressed 1.2 Å closer and relaxed again, which led to the same energy, within 0.002 J/m².", "spins": "The calculation has no spin polarisation, since parallel spins didn't lower the energy of one layer, as it began, by over 5 meV a cell.", "k_mesh": [14, 7], "values": {"normal_stiffness_GPa_per_nm": 43.7, "breathing_mode_per_cm": 31.6, "breathing_mode_share_of_rigid_motion": 0.37, "shear_stiffness_GPa_per_nm": 15.7, "shear_modes_per_cm": [16.6, 17.7], "gap_between_outermost_nuclei_angstrom": 0.976, "nearest_atoms": "N–H", "nearest_distance_angstrom": 2.61, "work_of_separation_J_per_m2": 0.314, "rigid_pull_angstrom_and_J_per_m2": [[-0.359, 0.0773], [-0.179, 0.0159], [0.001, 0.0], [0.181, 0.0111], [0.361, 0.0364], [0.541, 0.0678], [0.721, 0.1002], [0.901, 0.1308], [1.081, 0.1584]], "one_layer_as_it_lies_in_the_joint": {"method": "HSE06 plus r²SCAN's spin–orbit shift", "band_gap_eV": 3.39}, "bilayer": {"method": "HSE06 plus r²SCAN's spin–orbit shift", "band_gap_eV": 3.43}}, "structure_before_relaxing": {"lattice_angstrom": [[4.032, 0.0, 0.0], [0.0, 8.473, 0.0], [0.0, 0.0, 32.4]], "symbols": ["Ag", "S", "S", "Cl", "S", "S", "Ag", "C", "N", "N", "C", "C", "C", "N", "N", "Cl", "H", "H", "H", "H", "Ag", "S", "S", "S", "Cl", "S", "Ag", "C", "N", "N", "C", "C", "N", "N", "C", "Cl", "H", "H", "H", "H"], "positions_angstrom": [[3.939, 8.168, 10.398], [0.273, 6.423, 12.214], [1.36, 0.441, 13.568], [1.964, 7.735, 8.781], [3.759, 2.186, 11.002], [2.672, 4.677, 9.648], [0.093, 3.931, 12.818], [1.079, 7.212, 13.478], [1.586, 6.656, 14.567], [2.185, 7.456, 15.489], [2.128, 0.193, 15.096], [2.953, 2.976, 9.738], [1.904, 4.43, 8.12], [1.847, 3.22, 7.727], [2.446, 2.419, 8.649], [2.068, 3.498, 14.435], [1.537, 5.806, 14.688], [2.474, 0.895, 15.599], [1.558, 5.131, 7.617], [2.495, 1.569, 8.528], [2.109, 0.305, 19.582], [0.656, 8.032, 22.752], [2.289, 6.287, 20.186], [3.376, 3.796, 18.832], [0.052, 0.738, 17.965], [1.743, 2.05, 21.398], [1.923, 4.542, 22.002], [0.937, 1.261, 22.662], [0.43, 1.817, 23.751], [3.863, 1.017, 24.673], [3.92, 8.28, 24.28], [3.095, 5.497, 18.922], [3.602, 6.054, 17.833], [0.169, 5.253, 16.911], [0.112, 4.043, 17.304], [3.98, 4.974, 23.619], [0.479, 2.667, 23.872], [3.574, 7.578, 24.783], [3.553, 6.904, 17.712], [0.458, 3.342, 16.801]], "layer": [0, 0, 0, 0, 0, 0, 0, 0, 0, 0, 0, 0, 0, 0, 0, 0, 0, 0, 0, 0, 1, 1, 1, 1, 1, 1, 1, 1, 1, 1, 1, 1, 1, 1, 1, 1, 1, 1, 1, 1]}, "structure": {"lattice_angstrom": [[3.8399, 0.0, 0.0], [0.0, 8.3701, 0.0], [0.0, 0.0, 32.4]], "symbols": ["Ag", "S", "S", "Cl", "S", "S", "Ag", "C", "N", "N", "C", "C", "C", "N", "N", "Cl", "H", "H", "H", "H", "Ag", "S", "S", "S", "Cl", "S", "Ag", "C", "N", "N", "C", "C", "N", "N", "C", "Cl", "H", "H", "H", "H"], "positions_angstrom": [[3.709, 8.103, 10.396], [0.281, 6.368, 12.152], [1.309, 0.487, 13.557], [1.82, 7.685, 8.667], [3.541, 2.187, 10.946], [2.55, 4.675, 9.515], [0.112, 3.927, 12.7], [1.033, 7.153, 13.446], [1.509, 6.577, 14.554], [2.069, 7.369, 15.493], [2.026, 0.231, 15.111], [2.809, 2.97, 9.641], [1.841, 4.41, 7.957], [1.786, 3.176, 7.583], [2.337, 2.387, 8.532], [1.996, 3.459, 14.427], [1.513, 5.56, 14.716], [2.413, 1.04, 15.712], [1.47, 5.232, 7.363], [2.273, 1.36, 8.413], [2.032, 0.258, 19.699], [0.63, 7.88, 22.884], [2.201, 6.187, 20.247], [3.229, 3.698, 18.842], [0.076, 0.726, 17.972], [1.621, 1.998, 21.453], [1.789, 4.452, 22.003], [0.889, 1.215, 22.758], [0.417, 1.798, 23.867], [3.706, 1.009, 24.816], [3.761, 8.145, 24.442], [2.953, 5.402, 18.953], [3.429, 5.978, 17.845], [0.149, 5.186, 16.906], [0.106, 3.954, 17.288], [3.74, 4.87, 23.732], [0.354, 2.825, 23.986], [3.39, 7.323, 25.036], [3.433, 6.996, 17.683], [0.493, 3.145, 16.687]], "layer": [0, 0, 0, 0, 0, 0, 0, 0, 0, 0, 0, 0, 0, 0, 0, 0, 0, 0, 0, 0, 1, 1, 1, 1, 1, 1, 1, 1, 1, 1, 1, 1, 1, 1, 1, 1, 1, 1, 1, 1]}, "run_times": ["r²SCAN+rVV10 single points, 2 runs (20 atoms): 14 to 44 s each on 16 vCPUs (AMD EPYC).", "r²SCAN+rVV10 relaxation of the lattice in the DFT code, 3 runs (40 atoms): 661 to 4,363 s each on 16 vCPUs (AMD EPYC, Intel Xeon).", "r²SCAN+rVV10 relaxation, 3 runs (20 to 40 atoms): 86 to 1,490 s each on 16 vCPUs (Intel Xeon).", "r²SCAN+rVV10 single points, 52 runs (40 atoms): 247 to 1,631 s each on 16 vCPUs (AMD EPYC, Intel Xeon).", "r²SCAN+rVV10 band edges, 4 runs (20 to 40 atoms): 16 to 41 s each on 16 vCPUs (AMD EPYC, Intel Xeon).", "r²SCAN spin–orbit band edges, 2 runs (20 to 40 atoms): 55 to 262 s each on 60 vCPUs (AMD EPYC, Intel Xeon).", "HSE06 band edges, 2 runs (20 to 40 atoms): 326 to 537 s each on 16 vCPUs (AMD EPYC)."]}